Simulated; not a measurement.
{"formula": "Co3MnS4", "space_group": "P-43m", "property": "refractive index and optical absorption", "method": {"name": "r²SCAN by independent particles, moved to HSE06's gap, without excitons, local fields, phonons or spin–orbit coupling", "program": "dft", "known_error": "We have no test on magnets, and in our tests on 54 other crystals with direct gaps over 1.2 eV, it missed the refractive index measured below the gap by 3% on average."}, "notes": ["HSE06 can open a false gap in a magnetic chalcogenide, pnictide or intermetallic compound of V, Cr, Fe, Co or Ni that is really a metal, or make a real gap far too wide: in one of our tests three times the measured one.", "The onsets share the error of HSE06's gap. In our tests on 44 magnetic insulators of 3d metals, HSE06 missed the measured gap, mostly an edge of absorption, by 0.7 eV on average, and was usually too wide.", "The remaining notes are on the crystal's structure and ground state.", "r²SCAN's large moments can open a gap in a chalcogenide or pnictide of Fe, Co or Ni that is really a metal, as FeSe is, though a real gap may also be over twice as wide.", "r²SCAN can choose the wrong magnetic order, or give one to a crystal that really has none."], "caution": "Some of these results are doubtful; see the notes after them.", "values": {"refractive_index_at_long_wavelengths": 2.75, "electronic_permittivity": 7.58, "refractive_index_at_589_nm": 3.35, "abbe_number": null, "onset_of_direct_absorption_at_1_per_μm_eV": 2.36, "onset_above_band_gap_eV": 0.63, "onset_of_direct_absorption_at_10_per_μm_eV": 2.39, "direct_absorption_at_589_nm_per_μm": 0, "efficiency_of_an_ideal_solar_cell_0.5_μm_thick_by_direct_absorption_percent": 10.4}, "structure": {"cell": {"a": 5.367}, "sites": [["Co", "3c", 0, 0.5, 0.5], ["Mn", "1b", 0.5, 0.5, 0.5], ["S", "4e", 0.2562, 0.2562, 0.2562]], "relaxed_in": "r²SCAN", "starting_structure": "a calculated one from the Alexandria database"}, "ground_state": {"method": "r²SCAN", "program": "dft", "energy_above_hull_meV_per_atom": 132, "magnetic_order": "ferrimagnetic"}, "notes_on_the_results": {"notes": ["Every transition is moved up by 1.98 eV, which makes the least direct gap 2.36 eV, as in HSE06. The band gap in HSE06 is 1.73 eV, and without phonons nothing is absorbed between the two.", "The transition across r²SCAN's least direct gap, at Γ, is weak: its Kane energy 2|p|²/m is 0.21 eV, as a mean over polarisations. Several states lie at each end, and the Kane energy is summed over those at one end. The first transition at that point whose mean Kane energy is 1 eV or more lies 0.77 eV higher. But absorption is strong just above that gap, so the transition across the least direct gap doesn't describe the edge.", "Up to 9 eV, the mean ε₂, smoothed, has 5 peaks, of which the lowest in energy and the most prominent are 10 at 2.7 eV, 6.3 at 5.2 eV, 5.9 at 5.9 eV and 4.8 at 7.5 eV.", "The index rises by 0.8959 from 656 to 486 nm, for an Abbe number of 2.6, which doesn't count, since the crystal absorbs at or near those wavelengths.", "Sunlight (AM1.5G) offers 21.7 mA/cm² above the band gap of 1.73 eV, of which a film 500 nm thick on a mirror, with no reflection at its front, absorbs 8.1 by direct transitions. With only the radiative loss of a perfect absorber with that gap, a film's efficiency would be 10.4%. With so indirect a gap a real film also absorbs with a phonon's help, as silicon does, and could be far more efficient. That is as uncertain as the absorption near the edge.", "The shift exceeds the gap that it corrects, so the strength of the absorption near the edge is uncertain. Where that absorption is strong, the index is uncertain too, even at long wavelengths. In a magnet one shift for all transitions is crude, and those within an ion's own shell, which colour many such crystals, are missing."]}, "run_times": {"this_property": ["HSE06 single point with band energies, 2 runs (8 atoms, 54 k-points, spin-polarised): 30 s (bands at 2 k-points) and 30 s (bands at 1 k-point) on 16 vCPUs (AMD EPYC).", "r²SCAN single point with independent-particle optics, 2 runs (8 atoms, 864 k-points, spin-polarised): 80 s (1 k-point for the optics, 31 empty bands) and 6.0 min (51 empty bands) on 4 vCPUs (AMD EPYC).", "Together these used 45 vCPU-minutes."]}}